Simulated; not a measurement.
{"formula": "Ca2TiMoO6", "space_group": "P-1", "property": "altermagnetism and spin splitting", "method": {"name": "r²SCAN+U (U = 1.4 eV on Ti and 2.7 eV on Mo)", "program": "dft", "known_error": "Its classing of a given order agreed with a second analysis for all 137 antiferromagnets in our tests, so it is as sure as the calculated order and structure."}, "notes": ["In the calculated order, spins are parallel out to 3.84 Å, and opposed in all of the Mo1–Mo1 pairs at 5.42 Å and in all of the Mo2–Mo2 pairs at 5.42 Å. An element's sites are numbered as they come in the structure. The real crystal's pattern can be another.", "The remaining notes are on the crystal's structure and ground state.", "The gap in r²SCAN+U may be too narrow, but a U on Mo or W can also open a gap in a crystal that is really a metal.", "r²SCAN+U can choose the wrong magnetic order, or give one to a crystal that really has none.", "With a U, an order of the d orbitals can distort a crystal far more than it really does."], "structure": {"cell": {"a": 5.421, "b": 5.573, "c": 7.673, "alpha": 89.89, "beta": 89.73, "gamma": 89.98}, "sites": [["Ca", "2i", 0.0143, 0.5529, 0.251], ["Ca", "2i", 0.4884, 0.0449, 0.249], ["Ti", "1a", 0, 0, 0], ["Ti", "1b", 0, 0, 0.5], ["Mo", "1e", 0.5, 0.5, 0], ["Mo", "1h", 0.5, 0.5, 0.5], ["O", "2i", 0.0863, 0.0255, 0.7496], ["O", "2i", 0.1958, 0.285, 0.4516], ["O", "2i", 0.2018, 0.2928, 0.0446], ["O", "2i", 0.2873, 0.8026, 0.0458], ["O", "2i", 0.2937, 0.7947, 0.4545], ["O", "2i", 0.4135, 0.5241, 0.7501]], "relaxed_in": "r²SCAN+U (U = 1.4 eV on Ti and 2.7 eV on Mo)", "starting_structure": "a calculated one from the Open Quantum Materials Database"}, "values": {"is_altermagnet": false, "largest_spin_moment_within_a_sphere_μB": 1.06}, "ground_state": {"method": "r²SCAN+U", "program": "dft", "energy_above_hull_meV_per_atom": 5, "magnetic_order": "antiferromagnetic"}, "notes_on_the_results": {"notes": ["It isn't an altermagnet, since a translation takes one spin's atoms to the other's, which makes the two spins' bands the same at every k-point. None of the orders that were searched is one.", "The remaining notes are on the crystal's structure and ground state.", "The crystal's structure is within 0.1 Å of space group P2_1/m.", "The crystal's relaxation began in space group P2_1/m with 20 atoms in the primitive cell, and didn't keep that symmetry."]}}